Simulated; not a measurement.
{"material": "Pt(001) on TeO₂(101) (paratellurite structure)", "family": "metal films on oxides and halides", "design": {"metal": "Pt(001)", "substrate": "TeO2(101)"}, "interface": "Pt(001) on TeO₂(101) (paratellurite structure)", "metal_structure": "fcc", "model": "A clean film on a clean face, at 0 K. It is strained to a common cell with at least six of its atoms to a layer, and never to a smaller one or a multiple of that, even where the two lattices match, so it usually meets the face at many different sites. The work of adhesion is the work to part them, or twice the metal's surface energy if that is less. The contact angle follows from it by the Young–Dupré equation.", "method": "r²SCAN+rVV10 with PAW at 450 eV, in the DFT code. The learned potential PET-MAD searched for the face's reconstruction and the film's placing, and DFT relaxed the lowest that it found, with the ceramic's lower half held and the film's outer layers rigid. There is no dipole correction. Each material's crystal and surface energy, and an insulator's band edges, were calculated once beforehand, and aren't among this design's timed runs.", "check_against_measurements": {"summary": "The work of adhesion was compared with published wetting, mostly read at second hand (Harding 1970, Ogino 1973, Li 1992, Gladkikh 2015, and others). Nearly all is of liquid drops, whose works were divided by 0.78, the median ratio of the liquids' measured tensions to the calculated surface energies. On 46 pairs, changes were 0.73 J/m² off, against 0.84 for predicting none, but changes of substrate alone were no better than predicting none, and Fe, Co and Ni on silica came out about 1 J/m² too low. So the least change is supported only for a change of metal. A single contact angle, fitted to all pairs, does better, at 0.60. Pairs that reacted in the laboratory were left out, though some are allowed here, such as Ti on MgO. The angle was not scored, and the height and the barrier are unchecked. Three pairs that were found later, on Y₂O₃ and BaTiO₃, were missed by 0.4 to 0.6 J/m², and leave those figures nearly as they are. Only 16 of the listed crystals were compared, so the rest are unchecked, as are films of Sb, Bi and compounds.", "properties": {"work of adhesion": {"bar": "missed, with an error in a change of 0.73 J/m² where at most 0.45 was allowed, and 73% of signs right where 80% were needed", "least_change_taken_as_resolved": "0.8 J/m²"}}, "failed": {"a work of adhesion's change between two substrates": "an error in a change of 0.68 J/m², against a bar of 0.45 and 0.60 for predicting no change"}}, "work_of_adhesion_J_per_m2": 1.01, "work_to_part_J_per_m2": 1.01, "work_to_part_before_sides_relax_J_per_m2": 1.31, "work_to_part_by_PET_MAD_J_per_m2": 0.53, "contact_angle_degrees": 127, "metal_surface_energy_J_per_m2": 2.5, "ceramic_surface_energy_mean_of_both_faces_J_per_m2": 0.53, "first_layer_above_highest_ceramic_atom_angstrom": 2.03, "first_layer_to_nearest_ceramic_atom": {"Pt–Te": {"least_angstrom": 2.5, "mean_angstrom": 3.18}, "Pt–O": {"least_angstrom": 2.1, "mean_angstrom": 2.86}}, "in_the_top_angstrom_of_a_cell_of_the_bare_face": "3 O and 2 Te", "area_angstrom2": 129.4, "film_principal_strains": [0.0386, -0.0491], "angle_as_laid_between_film_shortest_in_plane_bond_and_face_shortest_repeat_degrees": 22.7, "k_mesh": [3, 2, 1], "electron_barrier_with_HSE06_edges_eV": 2.12, "ceramic_HSE06_gap_on_its_mesh_eV": 4.25, "barrier_range_over_the_middle_atoms_eV": 0.38, "barrier_definition": "The bulk's HSE06 conduction edge, lined up on the electrostatic potential at the slab's middle atoms, less the slab's r²SCAN+rVV10 Fermi level. The range is the span of those atoms' line-ups. That span is between single sites of a thin, relaxed slab, and isn't the mean's error. In 173 test designs the innermost atoms alone moved the mean by at most about 0.25 eV.", "bulk_HSE06_and_r2SCAN_edges_seconds_on_16_CPUs": 32, "crystals": ["TeO₂ is indexed in P41212, with a = 4.788 Å, c = 7.630 Å, as DFT relaxed it. It started from the Crystallography Open Database's entry 1530871, which PET-MAD relaxed first."], "structure_relaxed_by_PET_MAD": {"cell_angstrom": [[-9.008, 0.0, 0.0], [0.0, -14.363, 0.0], [0.0, 0.0, 29.995]], "elements": ["Te", "Te", "Te", "O", "O", "O", "O", "O", "O", "O", "O", "O", "Te", "Te", "Te", "O", "O", "O", "O", "O", "O", "Te", "Te", "Te", "O", "O", "O", "O", "O", "O", "O", "O", "O", "Te", "Te", "Te", "Te", "Te", "Te", "O", "O", "O", "O", "O", "O", "O", "O", "O", "Te", "Te", "Te", "O", "O", "O", "O", "O", "O", "Te", "Te", "Te", "O", "O", "O", "O", "O", "O", "O", "O", "O", "Te", "Te", "Te", "Te", "Te", "Te", "O", "O", "O", "O", "O", "O", "O", "O", "O", "Te", "Te", "Te", "O", "O", "O", "O", "O", "O", "Te", "Te", "Te", "O", "O", "O", "O", "O", "O", "O", "O", "O", "Te", "Te", "Te", "Pt", "Pt", "Pt", "Pt", "Pt", "Pt", "Pt", "Pt", "Pt", "Pt", "Pt", "Pt", "Pt", "Pt", "Pt", "Pt", "Pt", "Pt", "Pt", "Pt", "Pt", "Pt", "Pt", "Pt", "Pt", "Pt", "Pt", "Pt", "Pt", "Pt", "Pt", "Pt", "Pt", "Pt", "Pt", "Pt", "Pt", "Pt", "Pt", "Pt", "Pt", "Pt", "Pt", "Pt", "Pt", "Pt", "Pt", "Pt", "Pt", "Pt", "Pt", "Pt", "Pt", "Pt", "Pt", "Pt", "Pt", "Pt", "Pt", "Pt", "Pt", "Pt", "Pt", "Pt", "Pt", "Pt", "Pt", "Pt"], "positions_angstrom": [[-6.805, -9.536, 5.586], [-6.805, -4.748, 5.586], [-6.805, -14.324, 5.586], [-8.862, -5.512, 5.708], [-8.862, -0.725, 5.708], [-8.862, -10.3, 5.708], [-5.053, -8.702, 5.5], [-5.053, -3.915, 5.5], [-5.053, -13.49, 5.5], [-2.329, -8.874, 5.995], [-2.329, -4.086, 5.995], [-2.329, -13.661, 5.995], [-3.59, -7.512, 6.303], [-3.59, -2.725, 6.303], [-3.59, -12.3, 6.303], [-7.541, -8.177, 6.652], [-7.541, -3.389, 6.652], [-7.541, -12.964, 6.652], [-6.134, -5.863, 7.036], [-6.134, -1.076, 7.036], [-6.134, -10.651, 7.036], [-0.887, -4.992, 7.188], [-0.887, -0.204, 7.188], [-0.887, -9.779, 7.188], [-2.133, -6.391, 7.422], [-2.133, -1.604, 7.422], [-2.133, -11.179, 7.422], [-8.699, -6.436, 8.345], [-8.699, -1.649, 8.345], [-8.699, -11.224, 8.345], [-4.24, -7.904, 8.042], [-4.24, -3.116, 8.042], [-4.24, -12.692, 8.042], [-6.954, -7.071, 8.329], [-6.954, -2.284, 8.329], [-6.954, -11.859, 8.329], [-3.885, -9.474, 9.475], [-3.885, -4.686, 9.475], [-3.885, -14.261, 9.475], [-6.538, -5.468, 9.624], [-6.538, -0.68, 9.624], [-6.538, -10.256, 9.624], [-2.103, -8.919, 9.65], [-2.103, -4.131, 9.65], [-2.103, -13.707, 9.65], [-8.51, -8.469, 10.205], [-8.51, -3.682, 10.205], [-8.51, -13.257, 10.205], [-0.969, -7.296, 10.493], [-0.969, -2.509, 10.493], [-0.969, -12.084, 10.493], [-4.771, -8.334, 10.691], [-4.771, -3.546, 10.691], [-4.771, -13.122, 10.691], [-3.406, -5.933, 11.146], [-3.396, -1.093, 11.207], [-3.45, -10.653, 11.241], [-7.177, -4.911, 11.34], [-7.188, -0.127, 11.335], [-7.21, -9.704, 11.336], [-8.648, -6.094, 11.606], [-8.651, -1.3, 11.636], [-8.692, -10.843, 11.643], [-6.076, -6.545, 12.182], [-6.05, -1.698, 12.209], [-6.122, -11.325, 12.206], [-1.636, -7.856, 12.186], [-1.658, -3.081, 12.173], [-1.612, -12.635, 12.198], [-4.276, -7.096, 12.346], [-4.248, -2.282, 12.402], [-4.313, -11.847, 12.423], [-1.26, -9.503, 13.614], [-1.244, -4.766, 13.365], [-1.28, -14.234, 13.586], [-3.925, -5.54, 13.776], [-3.903, -0.948, 13.966], [-4.05, -10.461, 14.009], [-8.545, -8.764, 13.685], [-8.495, -4.069, 13.377], [-8.48, -13.611, 13.656], [-6.093, -8.84, 14.594], [-6.088, -3.978, 14.199], [-5.956, -13.557, 14.644], [-7.292, -7.357, 14.732], [-7.387, -2.585, 14.467], [-7.311, -12.279, 14.77], [-2.179, -8.309, 14.869], [-2.052, -3.636, 14.686], [-2.111, -13.08, 14.836], [-0.544, -5.962, 14.961], [-0.747, -1.134, 15.171], [-0.651, -10.705, 15.127], [-4.668, -4.878, 15.403], [-4.592, -0.577, 15.792], [-4.692, -9.828, 15.74], [-5.786, -6.362, 15.817], [-6.057, -1.798, 15.836], [-5.98, -11.188, 16.241], [-3.014, -5.934, 16.38], [-3.408, -2.138, 16.412], [-3.234, -11.177, 16.48], [-8.159, -7.796, 16.377], [-8.322, -3.272, 15.987], [-8.365, -12.846, 16.282], [-1.436, -7.079, 16.256], [-1.264, -2.619, 16.263], [-1.371, -11.98, 16.474], [-12.885, -17.079, 18.393], [-10.015, -16.157, 18.647], [-7.364, -15.467, 18.6], [-13.793, -14.516, 18.468], [-11.708, -19.523, 18.409], [-9.048, -18.827, 18.55], [-15.44, -17.988, 18.565], [-13.39, -23.024, 18.442], [-10.693, -22.312, 18.609], [-7.871, -21.264, 18.422], [-14.309, -20.478, 18.55], [-12.41, -25.528, 18.538], [-9.587, -24.786, 18.5], [-6.99, -23.861, 18.604], [-11.161, -13.706, 18.466], [-8.427, -27.362, 18.503], [-14.948, -26.403, 18.384], [-14.54, -16.255, 20.524], [-11.901, -15.412, 20.503], [-9.22, -14.532, 20.557], [-6.545, -13.68, 20.484], [-13.502, -18.756, 20.47], [-10.902, -18.02, 20.474], [-8.22, -17.137, 20.562], [-15.1, -22.204, 20.539], [-12.469, -21.337, 20.502], [-9.823, -20.515, 20.518], [-7.185, -19.72, 20.49], [-14.065, -24.741, 20.529], [-11.429, -23.912, 20.549], [-8.775, -23.043, 20.505], [-12.951, -27.244, 20.529], [-10.34, -26.426, 20.542], [-7.714, -25.586, 20.536], [-12.689, -17.131, 22.532], [-10.04, -16.286, 22.532], [-7.39, -15.441, 22.532], [-13.749, -14.596, 22.532], [-11.629, -19.666, 22.532], [-8.98, -18.821, 22.532], [-15.338, -17.976, 22.532], [-13.219, -23.045, 22.532], [-10.57, -22.2, 22.532], [-7.92, -21.355, 22.532], [-14.279, -20.51, 22.532], [-12.159, -25.58, 22.532], [-9.51, -24.735, 22.532], [-6.86, -23.89, 22.532], [-11.099, -13.751, 22.532], [-8.45, -27.269, 22.532], [-14.808, -26.424, 22.532], [-14.544, -16.286, 24.495], [-11.894, -15.441, 24.495], [-9.245, -14.596, 24.495], [-6.596, -13.751, 24.495], [-13.484, -18.821, 24.495], [-10.834, -17.976, 24.495], [-8.185, -17.131, 24.495], [-15.073, -22.2, 24.495], [-12.424, -21.355, 24.495], [-9.775, -20.51, 24.495], [-7.126, -19.665, 24.495], [-14.014, -24.735, 24.495], [-11.364, -23.89, 24.495], [-8.715, -23.045, 24.495], [-12.954, -27.269, 24.495], [-10.305, -26.424, 24.495], [-7.655, -25.58, 24.495]]}, "structure_relaxed_by_DFT": {"cell_angstrom": [[-9.008, 0.0, 0.0], [0.0, -14.363, 0.0], [0.0, 0.0, 29.995]], "elements": ["Te", "Te", "Te", "O", "O", "O", "O", "O", "O", "O", "O", "O", "Te", "Te", "Te", "O", "O", "O", "O", "O", "O", "Te", "Te", "Te", "O", "O", "O", "O", "O", "O", "O", "O", "O", "Te", "Te", "Te", "Te", "Te", "Te", "O", "O", "O", "O", "O", "O", "O", "O", "O", "Te", "Te", "Te", "O", "O", "O", "O", "O", "O", "Te", "Te", "Te", "O", "O", "O", "O", "O", "O", "O", "O", "O", "Te", "Te", "Te", "Te", "Te", "Te", "O", "O", "O", "O", "O", "O", "O", "O", "O", "Te", "Te", "Te", "O", "O", "O", "O", "O", "O", "Te", "Te", "Te", "O", "O", "O", "O", "O", "O", "O", "O", "O", "Te", "Te", "Te", "Pt", "Pt", "Pt", "Pt", "Pt", "Pt", "Pt", "Pt", "Pt", "Pt", "Pt", "Pt", "Pt", "Pt", "Pt", "Pt", "Pt", "Pt", "Pt", "Pt", "Pt", "Pt", "Pt", "Pt", "Pt", "Pt", "Pt", "Pt", "Pt", "Pt", "Pt", "Pt", "Pt", "Pt", "Pt", "Pt", "Pt", "Pt", "Pt", "Pt", "Pt", "Pt", "Pt", "Pt", "Pt", "Pt", "Pt", "Pt", "Pt", "Pt", "Pt", "Pt", "Pt", "Pt", "Pt", "Pt", "Pt", "Pt", "Pt", "Pt", "Pt", "Pt", "Pt", "Pt", "Pt", "Pt", "Pt", "Pt"], "positions_angstrom": [[-6.805, -9.536, 5.586], [-6.805, -4.748, 5.586], [-6.805, -14.324, 5.586], [-8.862, -5.512, 5.708], [-8.862, -0.725, 5.708], [-8.862, -10.3, 5.708], [-5.053, -8.702, 5.5], [-5.053, -3.915, 5.5], [-5.053, -13.49, 5.5], [-2.329, -8.874, 5.995], [-2.329, -4.086, 5.995], [-2.329, -13.661, 5.995], [-3.59, -7.512, 6.303], [-3.59, -2.725, 6.303], [-3.59, -12.3, 6.303], [-7.541, -8.177, 6.652], [-7.541, -3.389, 6.652], [-7.541, -12.964, 6.652], [-6.134, -5.863, 7.036], [-6.134, -1.076, 7.036], [-6.134, -10.651, 7.036], [-0.887, -4.992, 7.188], [-0.887, -0.204, 7.188], [-0.887, -9.779, 7.188], [-2.133, -6.391, 7.422], [-2.133, -1.604, 7.422], [-2.133, -11.179, 7.422], [-8.699, -6.436, 8.345], [-8.699, -1.649, 8.345], [-8.699, -11.224, 8.345], [-4.24, -7.904, 8.042], [-4.24, -3.116, 8.042], [-4.24, -12.692, 8.042], [-6.954, -7.071, 8.329], [-6.954, -2.284, 8.329], [-6.954, -11.859, 8.329], [-3.885, -9.474, 9.475], [-3.885, -4.686, 9.475], [-3.885, -14.261, 9.475], [-6.538, -5.468, 9.624], [-6.538, -0.68, 9.624], [-6.538, -10.256, 9.624], [-2.103, -8.919, 9.65], [-2.103, -4.131, 9.65], [-2.103, -13.707, 9.65], [-8.51, -8.469, 10.205], [-8.51, -3.682, 10.205], [-8.51, -13.257, 10.205], [-0.969, -7.296, 10.493], [-0.969, -2.509, 10.493], [-0.969, -12.084, 10.493], [-4.771, -8.334, 10.691], [-4.771, -3.546, 10.691], [-4.771, -13.122, 10.691], [-3.422, -5.936, 11.139], [-3.42, -1.104, 11.188], [-3.453, -10.676, 11.209], [-7.187, -4.912, 11.327], [-7.196, -0.134, 11.327], [-7.208, -9.709, 11.329], [-8.652, -6.09, 11.59], [-8.662, -1.296, 11.614], [-8.693, -10.84, 11.635], [-6.084, -6.553, 12.189], [-6.075, -1.726, 12.198], [-6.122, -11.339, 12.19], [-1.622, -7.851, 12.184], [-1.65, -3.072, 12.167], [-1.601, -12.631, 12.196], [-4.288, -7.099, 12.328], [-4.273, -2.288, 12.377], [-4.319, -11.861, 12.386], [-1.253, -9.502, 13.565], [-1.254, -4.75, 13.338], [-1.282, -14.227, 13.55], [-3.952, -5.538, 13.764], [-3.962, -0.919, 13.907], [-4.065, -10.417, 13.911], [-8.535, -8.79, 13.661], [-8.502, -4.081, 13.369], [-8.48, -13.656, 13.632], [-6.068, -8.772, 14.532], [-6.09, -3.956, 14.225], [-5.969, -13.526, 14.624], [-7.294, -7.334, 14.665], [-7.398, -2.587, 14.463], [-7.324, -12.25, 14.714], [-2.154, -8.313, 14.843], [-2.059, -3.626, 14.662], [-2.092, -13.082, 14.81], [-0.597, -5.941, 14.938], [-0.792, -1.136, 15.146], [-0.691, -10.702, 15.088], [-4.664, -4.899, 15.396], [-4.611, -0.532, 15.72], [-4.681, -9.842, 15.644], [-5.818, -6.352, 15.784], [-6.081, -1.738, 15.789], [-6.001, -11.157, 16.09], [-3.011, -5.968, 16.348], [-3.408, -2.115, 16.368], [-3.245, -11.2, 16.407], [-8.209, -7.745, 16.293], [-8.36, -3.262, 15.959], [-8.364, -12.805, 16.225], [-1.412, -7.101, 16.204], [-1.315, -2.594, 16.221], [-1.372, -11.96, 16.436], [-12.931, -17.062, 18.359], [-9.962, -16.165, 18.576], [-7.347, -15.457, 18.555], [-13.811, -14.509, 18.434], [-11.742, -19.522, 18.373], [-9.059, -18.824, 18.502], [-15.462, -17.995, 18.518], [-13.396, -23.009, 18.443], [-10.702, -22.34, 18.529], [-7.896, -21.283, 18.395], [-14.34, -20.482, 18.505], [-12.398, -25.512, 18.501], [-9.549, -24.786, 18.43], [-6.965, -23.866, 18.564], [-11.154, -13.728, 18.419], [-8.416, -27.365, 18.47], [-14.93, -26.404, 18.43], [-14.547, -16.274, 20.47], [-11.921, -15.421, 20.419], [-9.247, -14.54, 20.506], [-6.58, -13.714, 20.473], [-13.516, -18.782, 20.425], [-10.919, -17.989, 20.405], [-8.22, -17.133, 20.505], [-15.126, -22.185, 20.487], [-12.473, -21.33, 20.44], [-9.829, -20.508, 20.433], [-7.192, -19.694, 20.46], [-14.066, -24.732, 20.488], [-11.424, -23.895, 20.492], [-8.776, -23.037, 20.44], [-12.966, -27.25, 20.467], [-10.346, -26.415, 20.454], [-7.716, -25.584, 20.478], [-12.699, -17.13, 22.428], [-10.05, -16.286, 22.428], [-7.401, -15.441, 22.428], [-13.759, -14.596, 22.428], [-11.64, -19.665, 22.428], [-8.99, -18.82, 22.428], [-15.349, -17.975, 22.428], [-13.229, -23.044, 22.428], [-10.58, -22.2, 22.428], [-7.931, -21.355, 22.428], [-14.289, -20.51, 22.428], [-12.17, -25.579, 22.428], [-9.52, -24.734, 22.428], [-6.871, -23.889, 22.428], [-11.11, -13.751, 22.428], [-8.46, -27.269, 22.428], [-14.819, -26.424, 22.428], [-14.554, -16.285, 24.391], [-11.905, -15.441, 24.391], [-9.255, -14.596, 24.391], [-6.606, -13.751, 24.391], [-13.494, -18.82, 24.391], [-10.845, -17.975, 24.391], [-8.196, -17.13, 24.391], [-15.084, -22.2, 24.391], [-12.434, -21.355, 24.391], [-9.785, -20.51, 24.391], [-7.136, -19.665, 24.391], [-14.024, -24.734, 24.391], [-11.375, -23.889, 24.391], [-8.726, -23.044, 24.391], [-12.964, -27.269, 24.391], [-10.315, -26.424, 24.391], [-7.666, -25.579, 24.391]]}, "run_times": ["search of a film's placings with PET-MAD (176 atoms): 183 s on 16 vCPUs (AMD EPYC).", "r²SCAN+rVV10 relaxation of a slab, 5 runs (68 to 176 atoms): 94 to 490 s each on 16 vCPUs (AMD EPYC, Intel Xeon).", "r²SCAN+rVV10 levels of a slab (176 atoms): 430 s on 16 vCPUs (Intel Xeon)."]}